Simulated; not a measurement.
{"formula": "Y2BiAs", "space_group": "R-3m", "property": "orbital make-up of the electronic states", "method": {"name": "r²SCAN+rVV10, with Löwdin's projections of the states", "program": "our DFT code", "known_error": "In our tests on 61 crystals, our DFT code and VASP agreed within 0.05 eV on a centre and 1 point on a share nine times in ten, but another choice of orbitals often changes a share by 10 to 60% of itself, and typically moves a centre by 0.1 eV, or by 0.3 for an early metal's d and 0.7 for a metal's p."}, "notes": ["Our DFT code projects the states on free atoms' orbitals, made orthogonal by Löwdin's method, and our own script averages over energy, so counts and shares are approximate.", "A shell's centre is the mean energy of the middle 80% of its filled states, over all its element's atoms, and its marks are the means around their 10% and 90% points. Its count includes its share of the bonds, so a formally empty shell has one too.", "Energies are from the Fermi level, and states are counted down to −17 eV. A shell may have gaps between its marks, so its centre is a mean and needn't be a level. Weight in a distant band can pull a mark far out, and the centre too.", "Densities of states are of both spins, and are converged to about 5%, except beside narrow peaks and in dips. Those at the Fermi level are averaged over about 0.1 eV, so beside a steep edge they take in its tail.", "The rest of the states lies in shells that aren't named, such as most elements' outer s, or in no orbital, as between the atoms. Most metals' empty p shells aren't projected on, so their neighbours' counts and shares take in part of that weight.", "The d shell of Y is wide enough to take in part of the neighbours' states, so its weight in the filled states and at the Fermi level can be too high.", "These states are calculated without spin–orbit coupling, which would split Bi 6p."], "structure": {"cell": {"a": 4.248, "c": 21.178}, "sites": [["Y", "6c", 0, 0, 0.2427], ["Bi", "3a", 0, 0, 0], ["As", "3b", 0, 0, 0.5]], "relaxed_in": "r²SCAN+rVV10", "starting_structure": "a calculated one from the Alexandria database"}, "values": {"filled_shells": {"Y 4d": {"electrons_per_atom": 1.9, "centre_eV": null, "lower_mark_eV": null, "upper_mark_eV": -1.0}, "Bi 6s": {"electrons_per_atom": 1.6, "centre_eV": -10.65, "lower_mark_eV": -11.1, "upper_mark_eV": -10.1}, "Bi 6p": {"electrons_per_atom": 3.8, "centre_eV": -2.08, "lower_mark_eV": -3.6, "upper_mark_eV": -0.9}, "As 4s": {"electrons_per_atom": 1.5, "centre_eV": -10.73, "lower_mark_eV": -11.1, "upper_mark_eV": -10.3}, "As 4p": {"electrons_per_atom": 4.0, "centre_eV": -2.72, "lower_mark_eV": -3.9, "upper_mark_eV": -1.6}}, "states_at_the_fermi_level_per_eV_per_atom": 0.13, "mean_states_per_eV_per_atom_in_ranges_from_the_fermi_level": {"−1.5 to 0 eV": 0.39, "−0.3 to 0 eV": 0.12, "0 to 0.3 eV": 0.14, "0 to 1.5 eV": 0.29}, "shares_at_the_fermi_level_percent": {"Y 4d": 59, "Bi 6p": 26, "As 4p": 12, "the rest": 3}, "states_at_the_fermi_level_per_eV_per_atom_of_its_element": {"Y 4d": 0.15, "Bi 6s": 0.001, "Bi 6p": 0.14, "As 4s": 0.0, "As 4p": 0.06}}, "ground_state": {"method": "r²SCAN+rVV10", "program": "our DFT code", "energy_above_hull_meV_per_atom": 30, "magnetic_order": "none"}, "notes_on_the_results": {"notes": ["Part of Y 4d lies far down, among the s bands, which pull its lower mark down to −8.6 eV, and can pull its centre too, which comes out at −2.69 eV, so neither is given as a value.", "Within 1.5 eV of the Fermi level the density of states, per eV and atom and averaged over about 0.1 eV, is highest (0.67) at the lower end of that range. Within 1.5 eV of the Fermi level it is lowest (0.12) at −0.10 eV.", "The remaining notes are on the crystal's structure and ground state.", "Spin–orbit coupling takes the ground state's density of states at the Fermi level from 0.13 to 0.16 per eV per atom."]}, "run_times": {"this_property": ["Our DFT code, r²SCAN+rVV10 single point with density of states (4 atoms, 10×10×10 k-mesh, 18×18×18 k-mesh for the density of states): 14 s on 16 vCPUs (AMD EPYC)."]}}